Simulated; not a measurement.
{"series": "The size of Si on a site of N in metals", "what_changes": "the host", "about": "These values are gathered from the members' own records, and the series may have further members that aren't given here. A pair of members is compared in the methods that have both. The methods disagree on it if two put it in opposite orders, each by more than any stated margin, and it's otherwise too close to tell if one is within that margin. Signs are counted likewise. A percentage is null where the mean size is within the margin. Agreement between methods doesn't show that they're right.", "quantities": [{"quantity": "the relaxation volume, in Å³", "methods_and_checks": ["Plane-wave PAW DFT, from supercells' stresses, with each method on its own lattice. On about 4×4×4 k-points the main method (PBEsol, or RPBE in Fe, Co and Ni) missed 63 measured volumes of solutes and vacancies in elemental metals by just over 25% of their mean size on average, with every clear sign right, which narrowly fails a mark that was set beforehand. It was worst in iron and for both vacancies that were checked, whose contractions came out about twice the measured ones. No compound was checked. The series' departures from straight lines depend on the k-mesh, and are unsure."], "members": [{"member": "WC-type TaN", "PBEsol": 11.8, "r²SCAN": 12.3, "RPBE": 12.8}, {"member": "rock-salt TiN", "PBEsol": 11.9, "r²SCAN": 12.4, "RPBE": 13.0}, {"member": "rock-salt ZrN", "PBEsol": 13.5, "r²SCAN": 14.1, "RPBE": 14.6}], "agreement": {"margin": 0.7, "all methods": {"on_each_member's_sign": {"agree": 3, "disagree": 0}, "on_each_pair's_order": {"agree": 2, "disagree": 0, "too_close_to_tell": 1}}, "r²SCAN against PBEsol": {"on_each_member's_sign": {"agree": 3, "disagree": 0}, "on_each_pair's_order": {"agree": 2, "disagree": 0, "too_close_to_tell": 1}, "mean_difference": 0.533, "mean_absolute_difference_as_percent_of_the_mean_size": 4.3, "mean_absolute_difference_in_changes_between_members_as_percent_of_their_mean_size": 5.9}, "RPBE against PBEsol": {"on_each_member's_sign": {"agree": 3, "disagree": 0}, "on_each_pair's_order": {"agree": 2, "disagree": 0, "too_close_to_tell": 1}, "mean_difference": 1.07, "mean_absolute_difference_as_percent_of_the_mean_size": 8.6, "mean_absolute_difference_in_changes_between_members_as_percent_of_their_mean_size": 5.9}}}]}